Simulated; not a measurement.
{"material": "amorphous B₂Ti₂O₇ on GaN", "family": "amorphous insulators on GaN and silicon carbide", "design": {"channel": "GaN", "host": "B", "guest": "Ti", "share": 0.5, "nitrogen": 0}, "what": "one cell of amorphous B₂Ti₂O₇", "formula": "Ti20B20O70", "method": "Quenched from the melt with the learned potential PET-MAD, which also gave the vibrations, and relaxed with its cell in r²SCAN (our DFT code). The gap with vibrations is from one snapshot, so its difference from the gap at rest is noisy. A gap is at Γ. It passes over one filled level for every 20 anions, and up to as many empty ones that are spread over fewer than ten atoms. The optical permittivity is from r²SCAN in VASP.", "check_against_measurements": {"summary": "Barriers for holes were compared with 18 photoemission values from three groups, mostly of simple oxides on GaN. A change of insulator within one group's values was 0.63 eV off, against 1.03 eV for predicting no change, but among the metal oxides alone it was hardly better than predicting no change. Barriers for electrons failed the same check (1.6 eV off, no better than no change), and oxynitrides, the interface's own dipole and the other properties are unchecked.", "properties": {"barrier for holes": {"bar": "missed, with an error in a change of 0.63 eV, where 0.5 was allowed and predicting no change gives 1.03", "least_change_taken_as_resolved": "0.65 eV"}}, "failed": {"barrier for electrons": "an error in a change of 1.63 eV, against a bar of 0.50 and 1.60 for predicting no change"}}, "known_limit": "Against 12 measured cases on GaN and SiC, ten of this method's conduction edges were within about 0.8 eV, as often high as low. MgO's was about 3 eV too low, and that of an oxide of Al and Ti 1.5 eV too high. So a change in the barrier for electrons between insulators was no better than predicting none.", "caveats": ["By our own rule, a cell is partly crystallised if its cations' strongest Bragg peak is over half a perfect crystal's. Glassy ones have 0.15 to 0.4 of it, and some lie between.", "The hybrid's gaps of these glasses can miss those of real films by about 2 eV either way. Silica's is 9.9 eV against a measured 8.9 (Afanas'ev and Stesmans, 2000), and MgO's barriers on GaN are 2.3 eV for holes and 0.1 for electrons, against a measured 1.2 and 2.8 (Supardan and colleagues, 2019)."], "quench_ps": 13.8, "partly_crystallised": false, "density_g_cm3": 2.234, "optical_permittivity_zz": 2.855, "gap_ev": {"r2scan": 3.73, "hse06": 4.983, "dielectric_dependent_pbe0": 6.767, "dielectric_dependent_pbe0_with_vibrations": 6.753}, "cations": {"B": {"anions_around": 3.0, "median_bond_angstrom": 1.366}, "Ti": {"anions_around": 4.8, "median_bond_angstrom": 1.845}}, "largest_force_left_ev_angstrom": 0.054, "structure_from_learned_potential": {"lattice_angstrom": [[11.945, 0.0, 0.0], [0.0, 11.945, 0.0], [0.0, 0.0, 11.945]], "sites_fractional": [["O", 0.9553, 0.858, 0.5349], ["Ti", 0.2812, 0.8013, 0.9643], ["O", 0.4287, 0.2346, 0.7452], ["O", 0.5974, 0.9388, 0.1263], ["O", 0.5326, 0.3819, 0.6003], ["Ti", 0.2942, 0.2223, 0.679], ["Ti", 0.8197, 0.9827, 0.2337], ["Ti", 0.5689, 0.8649, 0.9974], ["Ti", 0.6391, 0.077, 0.8618], ["O", 0.6878, 0.571, 0.6072], ["B", 0.1444, 0.3158, 0.902], ["O", 0.3415, 0.8497, 0.2975], ["O", 0.7798, 0.8415, 0.2261], ["O", 0.5736, 0.5225, 0.7948], ["O", 0.0775, 0.5851, 0.0048], ["O", 0.5659, 0.1074, 0.5235], ["B", 0.9233, 0.0781, 0.7006], ["O", 0.0252, 0.0859, 0.4829], ["O", 0.6938, 0.6228, 0.2466], ["O", 0.6492, 0.1612, 0.7253], ["B", 0.6768, 0.4982, 0.8392], ["B", 0.46, 0.856, 0.3163], ["B", 0.7339, 0.1699, 0.6446], ["O", 0.6948, 0.4733, 0.9488], ["O", 0.6775, 0.4262, 0.1391], ["O", 0.9348, 0.691, 0.0901], ["O", 0.6988, 0.0559, 0.2974], ["B", 0.4561, 0.4544, 0.344], ["O", 0.1972, 0.8568, 0.084], ["O", 0.0844, 0.0356, 0.8737], ["Ti", 0.5256, 0.2339, 0.6239], ["B", 0.0768, 0.1343, 0.8208], ["O", 0.4201, 0.855, 0.9707], ["O", 0.8552, 0.1681, 0.4052], ["O", 0.1686, 0.9278, 0.5659], ["Ti", 0.0626, 0.9368, 0.4589], ["O", 0.9341, 0.9935, 0.3429], ["B", 0.8183, 0.1461, 0.0313], ["O", 0.2008, 0.534, 0.5776], ["O", 0.2041, 0.4088, 0.8739], ["B", 0.7753, 0.5163, 0.6587], ["O", 0.2938, 0.6518, 0.9456], ["O", 0.5143, 0.4664, 0.0353], ["O", 0.2758, 0.4633, 0.0926], ["Ti", 0.962, 0.3425, 0.0936], ["B", 0.9705, 0.864, 0.6466], ["B", 0.1563, 0.439, 0.6226], ["B", 0.936, 0.0897, 0.411], ["O", 0.7598, 0.119, 0.936], ["O", 0.9558, 0.9661, 0.7088], ["O", 0.3946, 0.0389, 0.1674], ["Ti", 0.4278, 0.078, 0.4524], ["O", 0.5243, 0.771, 0.2858], ["B", 0.6289, 0.4576, 0.041], ["Ti", 0.3162, 0.5938, 0.5025], ["O", 0.9918, 0.8144, 0.9444], ["O", 0.8242, 0.1002, 0.6512], ["O", 0.2224, 0.348, 0.6396], ["O", 0.156, 0.2212, 0.8333], ["O", 0.3601, 0.9785, 0.5501], ["O", 0.9877, 0.1578, 0.7496], ["O", 0.7101, 0.2403, 0.56], ["O", 0.5255, 0.1684, 0.3353], ["Ti", 0.5414, 0.0665, 0.2153], ["B", 0.1096, 0.9213, 0.1258], ["O", 0.636, 0.9275, 0.8709], ["O", 0.9251, 0.4905, 0.0862], ["O", 0.9703, 0.3594, 0.4864], ["O", 0.0451, 0.4397, 0.6513], ["O", 0.8415, 0.0651, 0.1081], ["Ti", 0.5482, 0.5262, 0.6435], ["O", 0.5135, 0.1205, 0.9303], ["B", 0.9582, 0.4255, 0.5785], ["Ti", 0.6731, 0.1753, 0.4043], ["O", 0.2076, 0.8462, 0.8405], ["O", 0.4944, 0.9571, 0.3544], ["Ti", 0.2126, 0.5276, 0.9731], ["O", 0.8345, 0.4713, 0.3358], ["O", 0.5617, 0.4827, 0.3732], ["O", 0.3832, 0.2061, 0.5466], ["O", 0.7126, 0.3055, 0.3409], ["Ti", 0.8831, 0.3318, 0.3636], ["O", 0.3651, 0.4953, 0.4015], ["O", 0.4319, 0.6142, 0.5976], ["B", 0.9763, 0.7914, 0.0549], ["O", 0.135, 0.022, 0.1717], ["Ti", 0.6907, 0.4721, 0.284], ["O", 0.1605, 0.8748, 0.3462], ["O", 0.6243, 0.7348, 0.0476], ["O", 0.5685, 0.1746, 0.1107], ["O", 0.972, 0.3077, 0.2403], ["O", 0.4041, 0.2542, 0.0313], ["Ti", 0.2712, 0.0007, 0.2449], ["B", 0.2528, 0.8084, 0.3641], ["Ti", 0.4067, 0.3881, 0.1074], ["B", 0.4924, 0.1834, 0.0245], ["O", 0.0154, 0.7879, 0.7148], ["B", 0.2571, 0.9948, 0.597], ["O", 0.0778, 0.3137, 0.9951], ["O", 0.436, 0.3856, 0.254], ["O", 0.2915, 0.0863, 0.3614], ["O", 0.8529, 0.2534, 0.0412], ["O", 0.7713, 0.4926, 0.7717], ["Ti", 0.6546, 0.7539, 0.199], ["B", 0.9766, 0.5878, 0.0597], ["O", 0.2632, 0.7201, 0.43], ["O", 0.8597, 0.4809, 0.5936], ["Ti", 0.0625, 0.8842, 0.831], ["O", 0.003, 0.8761, 0.1304], ["O", 0.2359, 0.0798, 0.6701]]}, "structure_after_r2scan": {"lattice_angstrom": [[11.743, 0.11, 0.402], [0.11, 11.867, -0.043], [0.402, -0.043, 12.249]], "sites_fractional": [["O", 0.9391, 0.8761, 0.5574], ["Ti", 0.2769, 0.8015, 0.9593], ["O", 0.4288, 0.219, 0.7415], ["O", 0.5898, 0.9326, 0.12], ["O", 0.5266, 0.3769, 0.6043], ["Ti", 0.292, 0.2208, 0.6831], ["Ti", 0.8326, 0.9751, 0.2193], ["Ti", 0.5643, 0.8683, 0.9906], ["Ti", 0.6507, 0.0851, 0.8571], ["O", 0.6751, 0.5642, 0.6213], ["B", 0.168, 0.3155, 0.9073], ["O", 0.3385, 0.8502, 0.3019], ["O", 0.777, 0.8404, 0.2038], ["O", 0.5608, 0.4977, 0.8073], ["O", 0.0792, 0.5862, 0.9882], ["O", 0.5706, 0.1004, 0.5131], ["B", 0.9327, 0.1038, 0.7092], ["O", 0.0268, 0.0853, 0.459], ["O", 0.6964, 0.618, 0.2175], ["O", 0.6571, 0.1546, 0.7157], ["B", 0.6675, 0.4707, 0.8394], ["B", 0.4602, 0.8532, 0.3116], ["B", 0.7437, 0.1796, 0.6358], ["O", 0.6917, 0.447, 0.9444], ["O", 0.6855, 0.41, 0.1337], ["O", 0.9422, 0.6917, 0.0966], ["O", 0.7044, 0.054, 0.2829], ["B", 0.4534, 0.4606, 0.3516], ["O", 0.1891, 0.843, 0.0845], ["O", 0.0777, 0.0464, 0.8854], ["Ti", 0.5288, 0.2253, 0.6181], ["B", 0.0831, 0.1423, 0.8292], ["O", 0.4132, 0.8647, 0.966], ["O", 0.8535, 0.165, 0.393], ["O", 0.1595, 0.9346, 0.5653], ["Ti", 0.054, 0.9324, 0.4658], ["O", 0.9242, 0.9805, 0.3428], ["B", 0.8301, 0.1397, 0.0183], ["O", 0.1854, 0.5372, 0.5876], ["O", 0.2347, 0.4044, 0.8784], ["B", 0.7635, 0.4987, 0.6566], ["O", 0.3052, 0.6525, 0.9375], ["O", 0.52, 0.4824, 0.0571], ["O", 0.2712, 0.4797, 0.0974], ["Ti", 0.9652, 0.3409, 0.0864], ["B", 0.9584, 0.884, 0.6645], ["B", 0.1477, 0.4344, 0.6234], ["B", 0.9338, 0.0826, 0.3976], ["O", 0.7767, 0.1152, 0.9237], ["O", 0.9474, 0.9884, 0.7249], ["O", 0.3959, 0.0454, 0.1721], ["Ti", 0.428, 0.0775, 0.4508], ["O", 0.5238, 0.7658, 0.2752], ["B", 0.6335, 0.4484, 0.0448], ["Ti", 0.312, 0.5977, 0.5238], ["O", 0.9711, 0.8313, 0.9587], ["O", 0.8524, 0.1431, 0.6446], ["O", 0.224, 0.3526, 0.6482], ["O", 0.1723, 0.2211, 0.8381], ["O", 0.3572, 0.9763, 0.5468], ["O", 0.0022, 0.1753, 0.7585], ["O", 0.7061, 0.2393, 0.5516], ["O", 0.5247, 0.166, 0.3337], ["Ti", 0.5478, 0.0655, 0.2132], ["B", 0.1091, 0.9143, 0.1376], ["O", 0.6364, 0.9366, 0.8696], ["O", 0.928, 0.4915, 0.0829], ["O", 0.9709, 0.3572, 0.4672], ["O", 0.0327, 0.4196, 0.6374], ["O", 0.8459, 0.059, 0.0943], ["Ti", 0.5341, 0.5165, 0.662], ["O", 0.5285, 0.1453, 0.9317], ["B", 0.9514, 0.4145, 0.5638], ["Ti", 0.6762, 0.1714, 0.3945], ["O", 0.1953, 0.8476, 0.8471], ["O", 0.4964, 0.9535, 0.3474], ["Ti", 0.2222, 0.5294, 0.9712], ["O", 0.834, 0.4723, 0.3259], ["O", 0.5628, 0.4877, 0.3635], ["O", 0.3849, 0.2036, 0.5485], ["O", 0.7118, 0.305, 0.3356], ["Ti", 0.8817, 0.3311, 0.3537], ["O", 0.3684, 0.4964, 0.4269], ["O", 0.4175, 0.61, 0.624], ["B", 0.9695, 0.7974, 0.0642], ["O", 0.1388, 0.0112, 0.186], ["Ti", 0.6935, 0.473, 0.2708], ["O", 0.1498, 0.8556, 0.3579], ["O", 0.6226, 0.7355, 0.0316], ["O", 0.579, 0.1723, 0.1112], ["O", 0.971, 0.3019, 0.2272], ["O", 0.4148, 0.2681, 0.05], ["Ti", 0.2756, 0.0037, 0.2548], ["B", 0.2521, 0.804, 0.374], ["Ti", 0.404, 0.4044, 0.1201], ["B", 0.5051, 0.1958, 0.032], ["O", 0.0003, 0.8055, 0.7298], ["B", 0.2507, 0.9965, 0.595], ["O", 0.0982, 0.3185, 0.001], ["O", 0.4213, 0.3991, 0.2638], ["O", 0.2898, 0.0873, 0.3705], ["O", 0.8681, 0.2465, 0.0275], ["O", 0.76, 0.4614, 0.7631], ["Ti", 0.6527, 0.7524, 0.1777], ["B", 0.9809, 0.5888, 0.0552], ["O", 0.2766, 0.7256, 0.4459], ["O", 0.8481, 0.4679, 0.5826], ["Ti", 0.0493, 0.8957, 0.8442], ["O", 0.9958, 0.8802, 0.142], ["O", 0.2286, 0.0806, 0.6707]]}, "run_times": ["r²SCAN and HSE06 on the channel's crystal in our DFT code (4 atoms): 11 s on 16 vCPUs (Intel Xeon).", "melt, quench and vibrations of the glass with PET-MAD, 6 runs (110 atoms): 1,914 to 2,860 s each on 4 vCPUs (AMD EPYC).", "r²SCAN relaxation of the glass in our DFT code, 6 runs (110 atoms): 242 to 987 s each on 16 vCPUs (AMD EPYC, Intel Xeon).", "levels of the glass in our DFT code, once with HSE06 and twice with dielectric-dependent PBE0, 6 runs (110 atoms): 272 to 730 s each on 16 vCPUs (AMD EPYC, Intel Xeon).", "melt and quench of the insulator on the channel with PET-MAD, 10 runs (298 atoms): 1,290 to 2,021 s each on 16 vCPUs (AMD EPYC).", "r²SCAN relaxation of the stack in our DFT code, 10 runs (388 atoms): 454 to 888 s each on 16 vCPUs (AMD EPYC)."]}